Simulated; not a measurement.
{"material": "P6/mmm YSi₂(10-10) on P-6m2 MoP(10-10)", "family": "joints between two conductors", "design": {"substrate": "MoP", "film": "YSi2 P6/mmm", "fit": 1}, "method": "One abrupt interface between two stoichiometric slabs in vacuum, at 0 K, with the film strained to the substrate. Indices are on the axes of each space group's standard setting. Each crystal was relaxed beforehand in r²SCAN+rVV10 in VASP. The learned potential PET-MAD ranked its faces and endings, and with D3 chose the arrangement, and but for magnetic metals and some other magnets set the film's thinning and inner displacements and each slab's far face, which DFT holds as they are. r²SCAN+rVV10 in our DFT code (PAW, 480 eV, dipole correction) relaxed up to 6 Å on each side of the interface, and the same atoms of each slab alone, for up to three pairs of endings. The values are those of the pair with the highest work of separation less the cost of its two cuts, which is the potential's less what the bare slabs gain in DFT.", "check_against_measurements": {"summary": "The works were compared with published values for 30 pairs. The 6 pairs of solid elements, whose values rest on estimated surface energies, were 0.27 J/m² off (root mean square), but the 24 of a metal on a carbide, nitride or boride, mostly measured as liquid drops and then raised by 28% (the median by which the solid metals' calculated surface energies exceed their liquids' measured surface tensions), were 1.3 J/m² too high on average, and their differences hardly beat predicting none (1.15 against 1.26 J/m²). The work functions of 41 faces, nearly all of elements, were 0.31 eV off, and 0.11 eV too low on average. Works between other compounds, and the distance, are unchecked. About a fifth of the library was added after this comparison: most of its magnets, ordered alloys and semimetals, every crystal of over 24 atoms, and those with Pr, Nd or a noble gas.", "properties": {"work of separation": {"bar": "missed, with an error in a change of 1.18 J/m², against a bar of 0.45 and 1.44 for predicting no change", "least_change_taken_as_resolved": "1.45 J/m²"}, "contact potential": {"bar": "missed, with an error in a change of 0.41 eV, against a bar of 0.30 and 0.82 for predicting no change", "least_change_taken_as_resolved": "0.45 eV"}}}, "warnings": ["Nothing tests how far the two crystals would react in time, or whether this interface could be grown. Other faces, endings or oxygen contents can give very different values."], "substrate": {"formula": "MoP", "space_group": "P-6m2", "lattice_lengths_A": [3.229, 3.229, 3.18], "face": "(10-10)", "cells_in_the_ending": 1, "outer_planes_before_relaxing": "P, Mo at 0.9 Å, P at 2.8 Å", "on_the_relaxed_bare_face": "each element's outermost atom lies at a depth of 0.0 Å for P and 1.0 Å for Mo", "bare_work_function_eV": 5.42}, "film": {"formula": "YSi2", "space_group": "P6/mmm", "lattice_lengths_A": [4.067, 4.067, 3.975], "face": "(10-10)", "cells_in_the_ending": 1, "outer_planes_before_relaxing": "Si, Y at 1.2 Å, Si at 2.3 Å", "on_the_relaxed_bare_face": "each element's outermost atom lies at a depth of 0.0 Å for Si and 1.1 Å for Y", "note": "The lattice lengths are the unstrained crystal's, and the bare levels the strained film's.", "bare_work_function_eV": 4.61}, "fit": "5 cells of YSi₂(10-10) on 8 of MoP(10-10), with [2-423] along [1-213], in 82.2 Å² and 140 atoms; the film is strained by +1.5% and +0.1% in the plane and −0.5% along its normal", "values": {"work_of_separation_J_per_m2": 1.65, "shortest_distance_across_A": 2.17, "contact_potential_eV": -0.82}, "standard_errors": {}, "definitions": {"work_of_separation_J_per_m2": "The energy to part the interface into two relaxed slabs, with the film still strained.", "shortest_distance_across_A": "The shortest distance between an atom of the substrate and one of the film.", "contact_potential_eV": "The film's work function less the substrate's, on the bare faces that join."}, "search": ["the learned potential PET-MAD, with D3's dispersion, relaxed 32 placings, and has a work of separation of 1.92 J/m² for this one", "MoP ends, before relaxing and in one cell of its face, in P, Mo at 0.9 Å, P at 2.8 Å", "YSi₂ ends, before relaxing and in one cell of its face, in Si, Y at 1.2 Å, Si at 2.3 Å"], "other_endings": [], "bonding": "shortest distance across 2.17 Å (Si–P, the film's atom first); contacts within 1.17 times their covalent radii and 0.7 Å of both atoms' shortest: Si–P 9.7 per nm² at 2.17–2.44 Å, Si–Mo 6.1 per nm² at 2.61–2.80 Å, Y–P 3.7 per nm² at 2.97–3.01 Å, Y–Mo 1.2 per nm² at 3.66 Å", "structure": {"cell_A": [[6.36, 6.458, 0.0], [-6.36, 6.458, 0.0], [0.0, 0.0, 40.32]], "symbols": "Mo P Mo P Mo P Mo P Mo P Mo P Mo P Mo P Mo P Mo P Mo P Mo P Mo P Mo P Mo P Mo P Mo P Mo P Mo P Mo P Mo P Mo P Mo P Mo P Mo P Mo P Mo P Mo P Mo P Mo P Mo P Mo P Mo P Mo P Mo P Mo P Mo P Mo P Mo P Mo P Si Y Si Si Y Si Si Y Si Si Y Si Si Y Si Si Y Si Si Y Si Si Y Si Si Y Si Si Y Si Si Y Si Si Y Si Si Y Si Si Y Si Si Y Si Si Y Si Si Y Si Si Y Si Si Y Si Si Y Si", "substrate_atoms": 80, "positions_from_the_learned_potential_A": [[-3.18, 6.46, 7.03], [-1.59, 4.84, 7.74], [-3.18, 4.84, 9.64], [-1.59, 3.23, 10.57], [-3.18, 6.46, 12.43], [-1.59, 4.84, 13.36], [-3.17, 4.84, 15.22], [-1.58, 3.23, 16.13], [-3.17, 3.22, 17.97], [-1.55, 4.81, 19.05], [-3.18, 9.69, 7.03], [-1.59, 8.07, 7.74], [-3.18, 8.07, 9.64], [-1.59, 6.46, 10.57], [-3.18, 9.69, 12.43], [-1.59, 8.07, 13.36], [-3.18, 8.06, 15.22], [-1.58, 6.45, 16.15], [-3.15, 6.45, 18.01], [-1.57, 8.16, 18.93], [-0.0, 3.23, 7.03], [-4.77, 8.07, 7.74], [-0.0, 1.61, 9.64], [-4.77, 6.46, 10.57], [0.0, 3.23, 12.43], [1.59, 1.61, 13.36], [0.0, 1.61, 15.23], [-4.76, 6.45, 16.16], [0.01, 12.89, 17.95], [-4.72, 8.06, 19.01], [-0.0, 6.46, 7.03], [1.59, 4.84, 7.74], [-0.0, 4.84, 9.64], [1.59, 3.23, 10.57], [0.0, 6.46, 12.43], [1.59, 4.84, 13.36], [-0.0, 4.84, 15.21], [1.58, 3.22, 16.12], [-0.01, 3.2, 17.98], [1.6, 4.76, 18.93], [-0.0, 9.69, 7.03], [1.59, 8.07, 7.74], [-0.0, 8.07, 9.64], [1.59, 6.46, 10.57], [0.0, 9.69, 12.43], [1.59, 8.07, 13.36], [-0.0, 8.08, 15.21], [1.57, 6.46, 16.13], [0.01, 6.45, 17.95], [1.56, 8.12, 18.97], [-0.0, 12.91, 7.03], [1.59, 11.3, 7.74], [-0.0, 11.3, 9.64], [1.59, 9.69, 10.57], [0.0, 12.92, 12.43], [-4.77, 4.84, 13.36], [0.0, 11.31, 15.22], [1.59, 9.69, 16.13], [0.01, 9.72, 17.99], [-4.71, 4.84, 19.03], [3.18, 6.46, 7.03], [-1.59, 11.3, 7.74], [3.18, 4.84, 9.64], [-1.59, 9.69, 10.57], [3.18, 6.46, 12.43], [4.77, 4.84, 13.36], [3.18, 4.85, 15.21], [-1.59, 9.69, 16.12], [-3.2, 9.66, 17.96], [4.63, 4.85, 18.89], [3.18, 9.69, 7.03], [4.77, 8.07, 7.74], [3.18, 8.07, 9.64], [4.77, 6.46, 10.57], [3.18, 9.69, 12.43], [-1.59, 1.61, 13.36], [3.18, 8.07, 15.22], [4.77, 6.46, 16.14], [3.15, 6.49, 17.95], [4.75, 8.04, 19.02], [6.13, 6.66, 33.29], [-4.04, 7.96, 32.21], [1.04, 4.08, 31.01], [0.41, 2.14, 29.82], [2.95, 3.43, 28.62], [0.41, 2.14, 27.51], [6.13, 6.66, 26.35], [-4.04, 7.95, 25.25], [1.15, 4.06, 24.05], [0.48, 2.15, 22.86], [3.0, 3.46, 21.48], [0.13, 2.33, 20.53], [-1.5, 9.24, 33.29], [1.04, 10.54, 32.21], [6.13, 6.66, 31.01], [-0.86, 11.18, 29.82], [-4.68, 6.02, 28.62], [-0.87, 11.18, 27.51], [-1.5, 9.25, 26.35], [1.03, 10.53, 25.19], [6.19, 6.63, 24.02], [-0.85, 11.15, 22.78], [-4.68, 6.16, 21.58], [-0.3, 10.95, 20.48], [-2.77, 5.37, 33.29], [-0.23, 6.66, 32.21], [-1.5, 9.25, 31.01], [-2.13, 7.31, 29.82], [0.41, 8.6, 28.62], [-2.14, 7.31, 27.51], [-2.77, 5.37, 26.35], [-0.24, 6.67, 25.2], [-1.52, 9.28, 24.02], [-2.21, 7.39, 22.82], [0.35, 8.36, 21.56], [-2.1, 6.74, 20.52], [2.32, 7.95, 33.29], [-1.5, 2.79, 32.21], [-2.78, 5.37, 31.01], [2.96, 9.89, 29.82], [-0.87, 4.73, 28.62], [2.95, 9.89, 27.51], [2.32, 7.96, 26.35], [-1.51, 2.79, 25.18], [-2.81, 5.4, 24.0], [2.85, 9.91, 22.78], [-0.83, 4.71, 21.91], [-3.14, 3.38, 20.5], [1.04, 4.08, 33.29], [3.59, 5.37, 32.21], [2.31, 7.96, 31.01], [1.68, 6.01, 29.82], [4.22, 7.31, 28.62], [1.68, 6.02, 27.51], [1.04, 4.08, 26.35], [3.6, 5.4, 25.23], [2.28, 7.94, 23.99], [1.75, 5.95, 22.8], [4.34, 7.34, 21.85], [2.03, 6.3, 20.46]], "relaxed_positions_A": [[-3.18, 6.46, 7.03], [-1.59, 4.84, 7.74], [-3.18, 4.84, 9.64], [-1.59, 3.23, 10.57], [-3.18, 6.46, 12.43], [-1.59, 4.84, 13.36], [-3.18, 4.85, 15.23], [-1.58, 3.23, 16.14], [-3.16, 3.24, 18.0], [-1.56, 4.83, 19.04], [-3.18, 9.69, 7.03], [-1.59, 8.07, 7.74], [-3.18, 8.07, 9.64], [-1.59, 6.46, 10.57], [-3.18, 9.69, 12.43], [-1.59, 8.07, 13.36], [-3.18, 8.07, 15.22], [-1.59, 6.46, 16.16], [-3.16, 6.46, 18.02], [-1.58, 8.14, 19.0], [-0.0, 3.23, 7.03], [-4.77, 8.07, 7.74], [-0.0, 1.61, 9.64], [-4.77, 6.46, 10.57], [0.0, 3.23, 12.43], [1.59, 1.61, 13.36], [0.0, 1.61, 15.22], [-4.77, 6.46, 16.16], [0.01, 12.91, 17.98], [-4.75, 8.08, 19.1], [-0.0, 6.46, 7.03], [1.59, 4.84, 7.74], [-0.0, 4.84, 9.64], [1.59, 3.23, 10.57], [0.0, 6.46, 12.43], [1.59, 4.84, 13.36], [-0.0, 4.85, 15.22], [1.59, 3.23, 16.13], [-0.01, 3.21, 18.0], [1.6, 4.78, 18.99], [-0.0, 9.69, 7.03], [1.59, 8.07, 7.74], [-0.0, 8.07, 9.64], [1.59, 6.46, 10.57], [0.0, 9.69, 12.43], [1.59, 8.07, 13.36], [-0.0, 8.07, 15.22], [1.59, 6.46, 16.14], [0.02, 6.46, 17.97], [1.57, 8.14, 19.01], [-0.0, 12.91, 7.03], [1.59, 11.3, 7.74], [-0.0, 11.3, 9.64], [1.59, 9.69, 10.57], [0.0, 12.92, 12.43], [-4.77, 4.84, 13.36], [-0.0, 11.3, 15.22], [1.58, 9.69, 16.15], [0.01, 9.72, 18.02], [-4.72, 4.86, 19.06], [3.18, 6.46, 7.03], [-1.59, 11.3, 7.74], [3.18, 4.84, 9.64], [-1.59, 9.69, 10.57], [3.18, 6.46, 12.43], [4.77, 4.84, 13.36], [3.18, 4.85, 15.22], [-1.59, 9.68, 16.15], [-3.2, 9.66, 18.01], [4.64, 4.86, 18.94], [3.18, 9.69, 7.03], [4.77, 8.07, 7.74], [3.18, 8.07, 9.64], [4.77, 6.46, 10.57], [3.18, 9.69, 12.43], [-1.59, 1.61, 13.36], [3.18, 8.07, 15.22], [4.78, 6.46, 16.15], [3.15, 6.51, 17.99], [4.79, 8.05, 19.04], [6.14, 6.67, 33.34], [-4.04, 7.97, 32.26], [1.05, 4.09, 31.06], [0.42, 2.15, 29.87], [2.96, 3.45, 28.67], [0.41, 2.16, 27.56], [6.14, 6.68, 26.4], [-4.03, 7.96, 25.29], [1.11, 4.04, 24.11], [0.5, 2.1, 22.86], [2.97, 3.41, 21.65], [0.06, 2.45, 20.57], [-1.49, 9.26, 33.34], [1.05, 10.55, 32.26], [6.14, 6.68, 31.06], [-0.85, 11.19, 29.87], [-4.67, 6.03, 28.67], [-0.86, 11.2, 27.56], [-1.49, 9.26, 26.4], [1.03, 10.52, 25.23], [6.16, 6.61, 24.08], [-0.91, 11.15, 22.81], [-4.66, 6.01, 21.8], [-0.28, 10.94, 20.53], [-2.77, 5.38, 33.34], [-0.22, 6.68, 32.26], [-1.5, 9.26, 31.06], [-2.13, 7.32, 29.87], [0.41, 8.62, 28.67], [-2.13, 7.32, 27.56], [-2.76, 5.39, 26.4], [-0.21, 6.67, 25.27], [-1.49, 9.24, 24.08], [-2.15, 7.39, 22.79], [0.42, 8.45, 21.77], [-2.15, 6.63, 20.51], [2.32, 7.97, 33.34], [-1.49, 2.8, 32.26], [-2.77, 5.39, 31.06], [2.96, 9.9, 29.87], [-0.86, 4.74, 28.67], [2.96, 9.91, 27.56], [2.32, 7.97, 26.4], [-1.5, 2.8, 25.28], [-2.78, 5.41, 24.07], [2.9, 9.87, 22.91], [-0.86, 4.71, 22.07], [-3.12, 3.41, 20.6], [1.05, 4.09, 33.34], [3.59, 5.39, 32.26], [2.32, 7.97, 31.06], [1.69, 6.03, 29.87], [4.23, 7.32, 28.67], [1.69, 6.03, 27.56], [1.05, 4.09, 26.4], [3.59, 5.35, 25.28], [2.32, 7.89, 24.06], [1.74, 5.91, 22.81], [4.33, 7.34, 21.91], [1.95, 6.37, 20.47]], "largest_force_eV_per_A": 0.034}, "run_times": ["structure search with the learned potential PET-MAD and D3 (140 atoms): 259 s on 16 vCPUs (AMD EPYC).", "r²SCAN+rVV10 relaxation of a slab in our DFT code, 3 runs (60 to 140 atoms): 49 to 277 s each on 16 vCPUs (Intel Xeon).", "r²SCAN+rVV10 single point of a slab in our DFT code, 3 runs (60 to 140 atoms): 20 to 294 s each on 16 vCPUs (Intel Xeon)."]}